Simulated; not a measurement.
{"reaction": "SeCl(OiPr) → SeCl + OiPr", "what": "Loss of OiPr from chloro(isopropoxo)selenium as a radical, in the gas", "ligands": {"OiPr": "isopropoxo"}, "about": "Each species is calculated as one uncharged molecule in vacuum, in its lowest form found, whatever its form in a real solid, liquid or vapour. Molecules are chosen to fill series, and some have never been made.", "series": ["Loss of OiPr from MCl(OiPr) as a radical, in the gas", "Loss of X from SeClX as a radical, in the gas", "Loss of OiPr from Se(OiPr)Z as a radical, in the gas"], "method": {"program": "The DFT code, in Gaussian basis sets, with all electrons and scalar relativity (X2C).", "structures": "Shapes, conformers and spins were searched with the learned potential OrbMol-v2. The lowest few of each spin were then relaxed in PBE0-D3(BJ), which also gave the harmonic vibrations. That used x2c-TZVPPall on C and H, and the energies' basis on other atoms.", "energies": "Single points on those structures, each with a search for lower electronic states, in x2c-TZVPPall (quadruple zeta from K on) with added diffuse functions, and with no counterpoise correction. Open shells are unrestricted, and so is a singlet where that lowers it. Each species has the spin that is lowest in ωB97M-V, which is the main method. ωB97M(2) is a double hybrid.", "CCSD(T)": "On restricted Hartree–Fock orbitals, in x2c-TZVPPall, plus MP2's change on going to x2c-QZVPPall with added diffuse functions. Hf to Hg instead have cc-pwCVTZ-PP and cc-pwCVQZ-PP, with core potentials. The valence is correlated, with any shells just under it, and the rest is frozen. It isn't extrapolated to a complete basis.", "thermal_terms": "An ideal gas at 1 bar, of rigid rotors with PBE0-D3(BJ)'s unscaled harmonic vibrations. The entropy of modes under about 100 cm⁻¹ is damped by Grimme's formula. Only one conformer counts, so entropies and free energies of floppy molecules are rough. All the methods share these terms, and the spin–orbit shift.", "charges_and_bond_orders": "Intrinsic charges and spin populations come from the DFT code's own form of intrinsic atomic orbitals, and bond orders are Wiberg–Mayer indices in similar orbitals.", "spin_orbit_coupling": "Only degenerate radicals' first-order lowering is counted, from their PBE0 orbitals, or for a free atom from the DFT code's built-in PBE atom."}, "check_against_measurements": "This reaction counts as unchecked, as the check had too few cases like it. On 36 measured main-group bond enthalpies (nearly all to H, halogens or alkyls, and none of them to Ga or In), ωB97M-V is off by a mean of 10 kJ/mol (3.1%), and passes the marks that were set beforehand.", "check_of_the_search": "Of 139 random reactions that were searched again, with 2.5 times the effort and other random starts, 0 of 263 species and 2 of 32 saddles came out over 4 kJ/mol lower. The largest fall in a barrier was 41 kJ/mol (13%). The reaction enthalpies moved by a mean of 0.1 kJ/mol (0.04%). That leaves out 1 whose repeat hadn't ended.", "products_less_reactants": {"enthalpy_at_298_K_kJ_per_mol": {"ωB97M-V": 232.1, "PBE0-D3(BJ)": 226.4, "r²SCAN-D4": 224.0, "ωB97M(2)": 246.2, "CCSD(T)": 241.6}, "agreement": "The 5 values agree on its sign. They span 22 kJ/mol, or 10% of ωB97M-V's.", "its_parts_kJ_per_mol": {"ωB97M-V electronic energy": 251.7, "spin–orbit shift": -10.5, "PBE0-D3(BJ) zero-point energy": -10.7, "heating to 298 K": 1.5}, "PBE0-D3(BJ)_entropy_at_298_K_J_per_mol_K": 162, "ωB97M-V_Gibbs_energy_at_1_bar_kJ_per_mol": {"298 K": 184, "500 K": 149, "700 K": 115}, "D3(BJ)_dispersion's_part_of_PBE0's_value_kJ_per_mol": 10.4}, "the_broken_bond_in_PBE0-D3(BJ)": {"ligand": "OiPr", "distances_Å": {"Se–O": 1.76}, "bond_order": 0.94, "relaxed_force_constant_N_per_m": 378, "ligand's_intrinsic_charge_e": -0.28, "ligand's_Bader_charge_e": -0.44, "electronic_energy_to_part_the_unrelaxed_fragments_kJ_per_mol": 257, "their_relaxation_afterwards_kJ_per_mol": {"the rest": -2, "the ligand": -8}}, "ceilings_on_the_rate": {"method": "A rough ceiling, as no path was searched: the equilibrium constant, times the rate at which the two products would rejoin if every collision of hard spheres 5 Å across did so, and at most kT/h. A barrier to rejoining, a change of spin or the need to line up makes the real rate lower, perhaps by powers of ten. It's the forward rate alone, in the high-pressure limit, so a small molecule at a reactor's pressure can be far slower, and a surface far faster. The rates aren't checked against measurements, and an error of 10 kJ/mol changes one 8-fold at 300 °C. The methods share their entropies, whose error can be tenfold too, and isn't in the spread.", "200 °C": {"log10_of_the_rate_per_s": {"ωB97M-V": -7.2, "PBE0-D3(BJ)": -6.6, "r²SCAN-D4": -6.3, "ωB97M(2)": -8.8, "CCSD(T)": -8.3}, "spread_across_methods_in_powers_of_ten": 2.5, "in_ωB97M-V": {"set_by": "the products' parting", "ΔH_kJ_per_mol": 231, "log10_of_the_prefactor_of_exp(−ΔH/RT)_per_s": 18.3}}, "300 °C": {"log10_of_the_rate_per_s": {"ωB97M-V": -2.7, "PBE0-D3(BJ)": -2.2, "r²SCAN-D4": -2.0, "ωB97M(2)": -4.0, "CCSD(T)": -3.6}, "spread_across_methods_in_powers_of_ten": 2.0, "in_ωB97M-V": {"set_by": "the products' parting", "ΔH_kJ_per_mol": 231, "log10_of_the_prefactor_of_exp(−ΔH/RT)_per_s": 18.3}}, "400 °C": {"log10_of_the_rate_per_s": {"ωB97M-V": 0.4, "PBE0-D3(BJ)": 0.8, "r²SCAN-D4": 1.0, "ωB97M(2)": -0.7, "CCSD(T)": -0.3}, "spread_across_methods_in_powers_of_ten": 1.7, "in_ωB97M-V": {"set_by": "the products' parting", "ΔH_kJ_per_mol": 230, "log10_of_the_prefactor_of_exp(−ΔH/RT)_per_s": 18.3}}}, "species": [{"species": "SeCl(OiPr)", "name": "chloro(isopropoxo)selenium", "formula": "C3H7ClOSe", "spin": "singlet", "starts_relaxed": {"by the learned potential": 32, "by DFT, until clearly higher": 3}, "in_PBE0-D3(BJ)": {"bonds_to_the_centre": [{"ligand": "Cl", "count": 1, "distances_Å": {"Se–Cl": 2.171}, "bond_order": 0.9, "relaxed_force_constant_N_per_m": 231, "ligand's_intrinsic_charge_e": -0.25}, {"ligand": "OiPr", "count": 1, "distances_Å": {"Se–O": 1.76}, "bond_order": 0.94, "relaxed_force_constant_N_per_m": 378, "ligand's_intrinsic_charge_e": -0.28}], "angles_degrees": {"Cl–Se–O": [101]}, "centre's_charge_e": {"intrinsic": 0.53, "Bader": 0.82}, "dipole_moment_D": 2.26, "highest_filled_level_eV": -6.58, "orbital_gap_eV": 4.68, "zero_point_energy_kJ_per_mol": 261.3, "entropy_at_298_K_J_per_mol_K": 383, "strongest_harmonic_infrared_bands_[cm⁻¹,km/mol]": [[403, 43], [858, 47], [951, 68], [1136, 68], [3135, 46]], "atoms_Å": "Se 0.000 0.000 0.000; Cl -0.342 -0.128 -2.140; C -0.329 -2.841 1.688; C 0.352 -2.692 0.348; C 1.431 -3.724 0.113; O 1.018 -1.412 0.256; H -1.071 -2.055 1.835; H -0.842 -3.802 1.747; H 0.405 -2.789 2.494; H -0.387 -2.744 -0.458; H 1.001 -4.726 0.142; H 1.902 -3.574 -0.858; H 2.198 -3.655 0.886"}}, {"species": "SeCl", "name": "selenium monochloride", "formula": "ClSe", "spin": "doublet", "⟨S²⟩_in_ωB97M-V": 0.753, "starts_relaxed": {"by the learned potential": 8, "by DFT, until clearly higher": 1}, "in_PBE0-D3(BJ)": {"bonds_to_the_centre": [{"ligand": "Cl", "count": 1, "distances_Å": {"Se–Cl": 2.117}, "bond_order": 1.16, "relaxed_force_constant_N_per_m": 298, "ligand's_intrinsic_charge_e": -0.13}], "centre's_charge_e": {"intrinsic": 0.13, "Bader": 0.3}, "centre's_intrinsic_spin_population": 0.89, "dipole_moment_D": 0.67, "highest_filled_level_eV": -6.81, "orbital_gap_eV": 2.36, "zero_point_energy_kJ_per_mol": 2.7, "entropy_at_298_K_J_per_mol_K": 245, "strongest_harmonic_infrared_bands_[cm⁻¹,km/mol]": [[455, 21]], "atoms_Å": "Se 0.000 0.000 0.000; Cl -0.009 -1.930 0.871"}}, {"species": "OiPr", "name": "isopropoxyl radical", "formula": "C3H7O", "smiles": "CC(C)[O]", "spin": "doublet", "⟨S²⟩_in_ωB97M-V": 0.754}], "run_times": ["search over shapes, conformers and spins, with the learned potential OrbMol-v2, 3 runs (2 to 13 atoms): 10 to 60 s each on 4 vCPUs (AMD EPYC).", "PBE0-D3(BJ) relaxations and vibrations, in the DFT code, 3 runs (2 to 13 atoms): 35 to 221 s each on 4 vCPUs (AMD EPYC).", "single points in four functionals, with PBE0's charges and bond orders, in the DFT code, 3 runs (2 to 13 atoms): 37 to 211 s each on 4 vCPUs (AMD EPYC).", "CCSD(T) in a triple-zeta basis, and MP2 in a quadruple-zeta one, in the DFT code (13 atoms): 112 s on 16 vCPUs (AMD EPYC).", "CCSD(T) in a triple-zeta basis, and MP2 in a quadruple-zeta one, in the DFT code (2 atoms): 16 s on 4 vCPUs (AMD EPYC).", "CCSD(T) in a triple-zeta basis, and MP2 in a quadruple-zeta one, in the DFT code (11 atoms): 95 s on 8 vCPUs (AMD EPYC).", "PBE0-D3(BJ) single points of the two unrelaxed fragments, in the DFT code (11 atoms): 12 s on 4 vCPUs (AMD EPYC)."]}